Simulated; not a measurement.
{"formula": "CuMg2GaS4", "space_group": "I-42m", "property": "point defect", "of": {"defect": "S vacancy"}, "method": {"name": "HSE06 supercell at one k-point, with the atoms held where r²SCAN left them after a search in PBEsol, and corrected for its size", "program": "VASP 6.6.1, with our DFT code for the band gap and the permittivities, and pydefect 0.10.1 for the correction", "known_error": "Seven anion vacancies' levels were 0.5 eV from measured ones on average."}, "notes": ["Charges from +2 to −4 were calculated, in a supercell of 48 atoms whose images lie 10.3 Å apart. There, at one mean-value k-point, away from Γ, VASP relaxed 19 defect structures with PBEsol, and then, with r²SCAN, the best at each charge that the defect held. A relaxation stops, often at its first step in the second functional, once it is predicted to gain under 4 meV more in the first or 8 meV in the second, and that gain is counted. One that runs out of steps may have up to 50 meV left. The size correction (after Kumagai and Oba) uses a static permittivity of 7.5 to 7.7 by axis.", "The remaining notes are on the crystal's structure and ground state.", "r²SCAN puts Cu's and Ag's filled d levels too high, so such a compound's gap is typically 0.6 to 1.1 eV too narrow, and can close."], "caution": "Some of these results are doubtful; see the notes after them.", "values": {"host_band_gap_eV": 2.96, "stable_charges": [2, 0], "transition_levels": [{"charges": "+2/0", "above_valence_band_eV": 0.91, "below_conduction_band_eV": 2.05}]}, "structure": {"cell": {"a": 5.494, "c": 10.919}, "sites": [["Cu", "2a", 0, 0, 0], ["Mg", "4d", 0, 0.5, 0.25], ["Ga", "2b", 0, 0, 0.5], ["S", "8i", 0.2464, 0.2464, 0.384]], "relaxed_in": "r²SCAN", "starting_structure": "a calculated one, made by putting other elements into a structure from the Materials Project or the Crystallography Open Database and relaxing it with the learned potential PET-OMat"}, "ground_state": {"method": "r²SCAN", "program": "our DFT code", "energy_above_hull_meV_per_atom": 38, "magnetic_order": "none"}, "notes_on_the_results": {"notes": ["VASP then ran HSE06 on five of the defect's structures and on the perfect cell, with the atoms held. Those are the states that were stable in r²SCAN or might become so, and the hybrid hasn't tested any other charge. The valence-band top is the perfect cell's highest level, moved by r²SCAN's step from its k-point to the true top, and the gap of 3.0 eV is HSE06's by our DFT code.", "As the Fermi level rises through the gap, the defect's charge goes from +2 to 0. (+2/0) lies 0.91 eV above the valence-band top and 2.05 eV below the conduction-band bottom. It takes more than one electron at once (negative U), and there the charge +1 lies 0.27 eV higher. No negative state was found to be stable in the gap (though the crossing (0/−1) lies only 0.05 eV inside the conduction band).", "Counting from the valence-band top, the study from r²SCAN's energies, in the same gap, has (+2/0) at 0.86 eV; (0/−1) at 2.92 eV.", "At a charge of +2, its nearest Ga (at first 2.30 Å away) moves about 0.7 Å outwards, its nearest Cu (at first 2.34 Å away) moves about 0.65 Å outwards, and its 2 nearest Mg (at first 2.43 Å away) move about 0.6 Å outwards. At a charge of 0, its nearest Ga (at first 2.30 Å away) moves about 0.5 Å inwards, its nearest Cu (at first 2.34 Å away) moves about 0.6 Å outwards, and its 2 nearest Mg (at first 2.43 Å away) move about 0.2 Å inwards.", "HSE06 often makes so wide a gap too narrow, by a few tenths of an eV or, in the widest, by over 2 eV, so levels may lie further from one edge or both than is given, and one just inside the true gap may be missed."]}, "run_times": {"this_property": ["Our DFT code, r²SCAN single point (8 atoms, 75 k-points): 9 s on 4 vCPUs (Intel Xeon Platinum 8124M).", "Our DFT code, HSE06 single point with band energies (8 atoms, 75 k-points, bands at 2 k-points): 36 s on 16 vCPUs (AMD EPYC).", "Our DFT code, r²SCAN single point with band energies (8 atoms, 147 k-points, bands at 4 k-points): 6 s on 4 vCPUs (Intel Xeon 6975P-C).", "Our DFT code, r²SCAN DFPT Γ-point phonons, permittivity and Born charges with their ground state (8 atoms, 5×5×5 k-mesh, further k-points of its own for the field's response): 28 s on 16 vCPUs (AMD EPYC).", "pydefect, finite-size charge corrections, 26 runs: 2 to 3 s each on 4 vCPUs (AMD EPYC), summing to 65 s.", "Its runs, timed or not, include those on the perfect crystal, and the semilocal search for the defect's structures."]}}